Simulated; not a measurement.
{"material": "amorphous Nb₀.₆Ta₀.₄O₂.₅ on Ge", "family": "amorphous insulators on silicon, germanium and other cubic channels", "design": {"channel": "Ge", "host": "Nb", "guest": "Ta", "share": 0.4, "nitrogen": 0}, "what": "one periodic stack of amorphous Nb₀.₆Ta₀.₄O₂.₅ and Ge(001), with two interfaces", "formula": "Nb20Ta14Ge88O101", "method": "A stack is periodic, with two abrupt interfaces on Ge(001), and has no native oxide, interlayer, hydrogen or fixed charge. The insulator has just enough extra anions to take the electrons of the faces' cut bonds. The insulator was melted and quenched between the faces by the learned potential PET-MAD, with every mass set to 25 u, under restraints that keep the channel whole, its back bonds free of anions, the anions apart and the film unpolarised. Then r²SCAN relaxed it for up to about eight steps at one k-point, with the channel's inner planes held, and lined up the two sides by the potentials at their atoms. The insulator's edges are medians over 6 cells of the glass alone, which PET-MAD quenched and r²SCAN relaxed. They are from PBE0 with 1/ε∞ of exact exchange, in one snapshot of PET-MAD's zero-point and 300 K vibrations. The channel's edges are HSE06's at r²SCAN's lattice, with the valence edge raised as spin–orbit coupling raises r²SCAN's. The code is our DFT code, but for the channel's lattice and spin–orbit shift and the glass's ε∞, which are VASP's.", "check_against_measurements": {"summary": "This method failed its check, against internal photoemission from one group on 12 channels and photoemission from seven groups on silicon. Between channels, a change in the insulator's conduction edge over the channel's valence edge was 0.68 eV off (root mean square), where 0.5 was allowed and predicting no change gives 0.70. A change of insulator was 0.69 eV off for electrons, against 0.64, and 0.87 for holes, against 0.92. Without silica, both were about twice as far off as predicting no change. Against internal photoemission, the conduction edges of insulators other than silica lay 0.5 eV too low on silicon, on average, and 0.5 eV too high on germanium. Barriers for holes were 0.7 eV too high on average, and Al₂O₃'s and HfO₂'s on silicon 0.9 to 2.3 eV too high. Nine of the alloy channels weren't compared, SiGe among them. The channel's gap, which the barrier for electrons subtracts, is unchecked, as are the density, the permittivity and the bonds.", "properties": {}}, "caveats": ["The potential feels no long-range field, and it sets where the ions near the interface end up, and so the interface's dipole. Melting eight pairs again in r²SCAN moved their mean barriers by up to 0.7 eV, and the standard errors leave that out.", "A stack has a gap if r²SCAN gives it over 0.3 eV at its one k-point. The others are averaged in, and the mean is unsound if they are the majority.", "By our own rule, a cell is partly crystallised if its cations' strongest Bragg peak is over half a perfect crystal's. Glassy ones have 0.15 to 0.4 of it, and some lie between.", "The hybrid's gaps of these glasses can miss those of real films by about 2 eV either way. Silica's is 9.9 eV against a measured 8.9 (Afanas'ev and Stesmans, 2000)."], "this_stack": {"electron_barrier_ev": 1.261, "hole_barrier_ev": 3.176, "r2scan_gap_at_one_k_point_ev": 0.677}, "mean_of_all_stacks": {"electron_barrier_ev": 1.093, "hole_barrier_ev": 3.344, "percent_with_a_gap": 100.0}, "partly_crystallised": false, "strongest_bragg_peak_of_the_cations": 0.296, "mean_atom_of_the_channel_faces": {"bonds_to_insulator_anions": 2.062, "bonds_to_insulator_cations": 0.0, "bonds_along_the_face": 0.0, "share_with_under_four_bonds": 0.0}, "largest_force_left_ev_angstrom": 0.073, "quench_ps": 13.8, "structure_from_learned_potential": {"lattice_angstrom": [[11.361, 0.0, 0.0], [0.0, 11.361, 0.0], [0.0, 0.0, 34.846]], "sites_fractional": [["Ge", 0.9895, 0.973, 0.4127], ["Ge", 0.2727, 0.2908, 0.4138], ["Ge", 0.9674, 0.4723, 0.4111], ["Ge", 0.2793, 0.7723, 0.4012], ["Ge", 0.4813, 0.9777, 0.4101], ["Ge", 0.7442, 0.2776, 0.421], ["Ge", 0.4941, 0.4893, 0.4071], ["Ge", 0.7785, 0.7606, 0.4095], ["Ge", 0.1228, 0.3772, 0.37], ["Ge", 0.3723, 0.1305, 0.3725], ["Ge", 0.1247, 0.8764, 0.3664], ["Ge", 0.3851, 0.6242, 0.3648], ["Ge", 0.6278, 0.369, 0.3674], ["Ge", 0.8778, 0.1344, 0.3734], ["Ge", 0.6302, 0.8724, 0.3699], ["Ge", 0.878, 0.6207, 0.367], ["Ge", 0.003, 0.2475, 0.328], ["Ge", 0.2501, 0.0063, 0.3279], ["Ge", 0.0019, 0.7476, 0.3262], ["Ge", 0.248, 0.5016, 0.3275], ["Ge", 0.4986, 0.246, 0.3279], ["Ge", 0.756, 0.0048, 0.3296], ["Ge", 0.5066, 0.753, 0.3262], ["Ge", 0.749, 0.4993, 0.3268], ["Ge", 0.125, 0.125, 0.2853], ["Ge", 0.375, 0.375, 0.2853], ["Ge", 0.125, 0.625, 0.2853], ["Ge", 0.375, 0.875, 0.2853], ["Ge", 0.625, 0.125, 0.2853], ["Ge", 0.875, 0.375, 0.2853], ["Ge", 0.625, 0.625, 0.2853], ["Ge", 0.875, 0.875, 0.2853], ["Ge", 0.0, 0.0, 0.2445], ["Ge", 0.25, 0.25, 0.2445], ["Ge", 0.0, 0.5, 0.2445], ["Ge", 0.25, 0.75, 0.2445], ["Ge", 0.5, 0.0, 0.2445], ["Ge", 0.75, 0.25, 0.2445], ["Ge", 0.5, 0.5, 0.2445], ["Ge", 0.75, 0.75, 0.2445], ["Ge", 0.125, 0.375, 0.2038], ["Ge", 0.375, 0.125, 0.2038], ["Ge", 0.125, 0.875, 0.2038], ["Ge", 0.375, 0.625, 0.2038], ["Ge", 0.625, 0.375, 0.2038], ["Ge", 0.875, 0.125, 0.2038], ["Ge", 0.625, 0.875, 0.2038], ["Ge", 0.875, 0.625, 0.2038], ["Ge", 0.0, 0.25, 0.163], ["Ge", 0.25, 0.0, 0.163], ["Ge", 0.0, 0.75, 0.163], ["Ge", 0.25, 0.5, 0.163], ["Ge", 0.5, 0.25, 0.163], ["Ge", 0.75, 0.0, 0.163], ["Ge", 0.5, 0.75, 0.163], ["Ge", 0.75, 0.5, 0.163], ["Ge", 0.125, 0.125, 0.1223], ["Ge", 0.375, 0.375, 0.1223], ["Ge", 0.125, 0.625, 0.1223], ["Ge", 0.375, 0.875, 0.1223], ["Ge", 0.625, 0.125, 0.1223], ["Ge", 0.875, 0.375, 0.1223], ["Ge", 0.625, 0.625, 0.1223], ["Ge", 0.875, 0.875, 0.1223], ["Ge", 0.0027, 0.0016, 0.0813], ["Ge", 0.2471, 0.2488, 0.0812], ["Ge", 0.0002, 0.5, 0.0801], ["Ge", 0.2445, 0.7539, 0.081], ["Ge", 0.5013, 0.9991, 0.0814], ["Ge", 0.7435, 0.2541, 0.0812], ["Ge", 0.5027, 0.5016, 0.0813], ["Ge", 0.7485, 0.7471, 0.0814], ["Ge", 0.1208, 0.369, 0.0394], ["Ge", 0.3788, 0.1282, 0.0422], ["Ge", 0.124, 0.8797, 0.0378], ["Ge", 0.3732, 0.6267, 0.0436], ["Ge", 0.6245, 0.3815, 0.0378], ["Ge", 0.8695, 0.1246, 0.0441], ["Ge", 0.6186, 0.8654, 0.0413], ["Ge", 0.8765, 0.6295, 0.04], ["Ge", 0.9689, 0.2626, 0.0014], ["Ge", 0.2826, 0.9818, 0.0012], ["Ge", 0.9739, 0.7754, 0.9988], ["Ge", 0.2653, 0.4872, 0.0046], ["Ge", 0.4715, 0.2776, 0.0009], ["Ge", 0.7612, 0.9799, 0.0066], ["Ge", 0.4791, 0.7554, 0.9989], ["Ge", 0.7722, 0.4903, 0.9979], ["O", 0.039, 0.4376, 0.722], ["O", 0.8807, 0.9459, 0.6465], ["O", 0.719, 0.6997, 0.7982], ["O", 0.5711, 0.6324, 0.8614], ["Ta", 0.9874, 0.2706, 0.7093], ["Nb", 0.7547, 0.4185, 0.9083], ["Nb", 0.4204, 0.7991, 0.7638], ["Ta", 0.7279, 0.0303, 0.4824], ["O", 0.2788, 0.042, 0.8761], ["O", 0.3743, 0.8719, 0.4259], ["O", 0.3342, 0.8798, 0.5815], ["Ta", 0.6181, 0.8219, 0.5335], ["O", 0.7254, 0.988, 0.7138], ["O", 0.7552, 0.128, 0.4389], ["O", 0.8204, 0.7816, 0.7098], ["O", 0.4609, 0.8938, 0.5144], ["Ta", 0.0018, 0.4614, 0.8625], ["Nb", 0.7293, 0.6914, 0.7414], ["O", 0.5986, 0.0746, 0.6165], ["O", 0.6505, 0.4152, 0.8661], ["O", 0.9726, 0.9568, 0.9244], ["O", 0.6226, 0.2899, 0.5626], ["O", 0.5299, 0.123, 0.6946], ["O", 0.8268, 0.331, 0.7202], ["O", 0.4799, 0.4672, 0.9113], ["Ta", 0.1311, 0.6364, 0.4811], ["O", 0.0657, 0.5962, 0.8861], ["O", 0.9105, 0.3633, 0.8955], ["O", 0.5888, 0.7978, 0.7362], ["O", 0.5809, 0.3702, 0.6884], ["Nb", 0.2014, 0.1951, 0.863], ["O", 0.696, 0.9805, 0.5418], ["O", 0.9272, 0.1159, 0.7016], ["O", 0.7091, 0.2915, 0.9337], ["O", 0.5602, 0.8429, 0.5843], ["O", 0.1983, 0.5161, 0.7819], ["O", 0.2045, 0.5049, 0.5019], ["O", 0.2444, 0.7317, 0.5151], ["O", 0.1988, 0.075, 0.7013], ["O", 0.4377, 0.2379, 0.4938], ["O", 0.5832, 0.2807, 0.7529], ["O", 0.5017, 0.9019, 0.659], ["Nb", 0.6957, 0.567, 0.83], ["O", 0.4404, 0.6241, 0.774], ["O", 0.3822, 0.8693, 0.9814], ["O", 0.8684, 0.8791, 0.4264], ["O", 0.3613, 0.1835, 0.7471], ["Ta", 0.2131, 0.1463, 0.6549], ["O", 0.887, 0.3882, 0.9875], ["O", 0.4976, 0.0124, 0.9193], ["O", 0.7425, 0.5322, 0.9492], ["O", 0.8827, 0.0246, 0.4991], ["O", 0.6968, 0.4692, 0.5124], ["O", 0.2531, 0.2971, 0.5442], ["O", 0.9816, 0.462, 0.8091], ["O", 0.7713, 0.0955, 0.9], ["Nb", 0.301, 0.3614, 0.5028], ["O", 0.8691, 0.3681, 0.4322], ["O", 0.0818, 0.2242, 0.7509], ["O", 0.9399, 0.9186, 0.5642], ["O", 0.5306, 0.0404, 0.4548], ["O", 0.3316, 0.2599, 0.6705], ["Ta", 0.023, 0.5405, 0.7625], ["O", 0.5114, 0.2141, 0.9581], ["O", 0.0217, 0.5466, 0.4522], ["O", 0.8547, 0.8693, 0.9873], ["O", 0.3637, 0.3814, 0.986], ["Nb", 0.6797, 0.3943, 0.7342], ["Nb", 0.4631, 0.6512, 0.9036], ["O", 0.2988, 0.0302, 0.4984], ["Nb", 0.4694, 0.3515, 0.8749], ["O", 0.4195, 0.4113, 0.8257], ["O", 0.3245, 0.2769, 0.8887], ["O", 0.3342, 0.0595, 0.6293], ["Nb", 0.6174, 0.1271, 0.925], ["O", 0.4806, 0.0754, 0.5585], ["O", 0.6735, 0.8774, 0.4787], ["Ta", 0.4638, 0.9665, 0.6091], ["O", 0.0117, 0.7438, 0.5015], ["O", 0.4573, 0.436, 0.5149], ["O", 0.1392, 0.9444, 0.5346], ["O", 0.3833, 0.4084, 0.7357], ["O", 0.2733, 0.7861, 0.7373], ["O", 0.8303, 0.5484, 0.8617], ["O", 0.7712, 0.6712, 0.4508], ["O", 0.0266, 0.7145, 0.9561], ["Ta", 0.6623, 0.6119, 0.4877], ["Nb", 0.2971, 0.8753, 0.5302], ["O", 0.4314, 0.8101, 0.8971], ["O", 0.5633, 0.5599, 0.4456], ["Ta", 0.5894, 0.3382, 0.5087], ["Nb", 0.0057, 0.9088, 0.5083], ["Ta", 0.5622, 0.9633, 0.7055], ["O", 0.6824, 0.4631, 0.7892], ["O", 0.2209, 0.2733, 0.461], ["Nb", 0.9348, 0.0981, 0.9137], ["O", 0.7399, 0.7121, 0.529], ["Nb", 0.3568, 0.487, 0.7801], ["Nb", 0.9398, 0.0209, 0.6048], ["O", 0.6447, 0.1576, 0.5096], ["O", 0.2156, 0.8228, 0.9202], ["O", 0.8241, 0.1346, 0.5889], ["O", 0.445, 0.9599, 0.7424], ["O", 0.5116, 0.6752, 0.9565], ["O", 0.0648, 0.7038, 0.7629], ["O", 0.3801, 0.4009, 0.4284], ["Ta", 0.16, 0.6698, 0.9251], ["O", 0.2131, 0.5717, 0.9656], ["O", 0.5331, 0.6889, 0.5094], ["O", 0.2265, 0.1891, 0.8116], ["Ta", 0.1136, 0.8465, 0.7415], ["Nb", 0.6632, 0.1307, 0.5708], ["O", 0.1258, 0.3581, 0.8632], ["O", 0.4033, 0.838, 0.8109], ["Nb", 0.46, 0.271, 0.7066], ["Ta", 0.3405, 0.948, 0.9143], ["O", 0.3045, 0.6169, 0.897], ["Nb", 0.8897, 0.9476, 0.7059], ["O", 0.2103, 0.6946, 0.4392], ["O", 0.2628, 0.0382, 0.9547], ["O", 0.0842, 0.2664, 0.6664], ["O", 0.0624, 0.9582, 0.4583], ["O", 0.1872, 0.9727, 0.7723], ["O", 0.6912, 0.0552, 0.9698], ["O", 0.8684, 0.5836, 0.7529], ["Nb", 0.4489, 0.0754, 0.5032], ["O", 0.9607, 0.9317, 0.7539], ["O", 0.5537, 0.2115, 0.8799], ["O", 0.6391, 0.3236, 0.4565], ["O", 0.0498, 0.1389, 0.8751], ["O", 0.9852, 0.1878, 0.9578], ["O", 0.0887, 0.0809, 0.6196], ["Nb", 0.2177, 0.1271, 0.7586], ["O", 0.6584, 0.5628, 0.7192], ["O", 0.0534, 0.8651, 0.6931]]}, "structure_after_r2scan": {"lattice_angstrom": [[11.361, 0.0, 0.0], [0.0, 11.361, 0.0], [0.0, 0.0, 34.846]], "sites_fractional": [["Ge", 0.9836, 0.9771, 0.409], ["Ge", 0.2701, 0.2911, 0.4106], ["Ge", 0.9633, 0.4743, 0.4078], ["Ge", 0.2742, 0.774, 0.3988], ["Ge", 0.4759, 0.9792, 0.4078], ["Ge", 0.7438, 0.276, 0.4164], ["Ge", 0.4891, 0.4911, 0.4041], ["Ge", 0.7746, 0.7627, 0.4067], ["Ge", 0.1201, 0.3783, 0.3686], ["Ge", 0.3708, 0.1321, 0.371], ["Ge", 0.1206, 0.8777, 0.3649], ["Ge", 0.3817, 0.6274, 0.3635], ["Ge", 0.6235, 0.3709, 0.3663], ["Ge", 0.8749, 0.1408, 0.3723], ["Ge", 0.6268, 0.8755, 0.3694], ["Ge", 0.8741, 0.6225, 0.3653], ["Ge", 0.0022, 0.2469, 0.3266], ["Ge", 0.2495, 0.0058, 0.3267], ["Ge", 0.0009, 0.7469, 0.325], ["Ge", 0.2476, 0.5017, 0.3264], ["Ge", 0.4979, 0.2467, 0.3264], ["Ge", 0.7566, 0.0059, 0.3289], ["Ge", 0.5063, 0.7541, 0.3253], ["Ge", 0.7468, 0.4985, 0.3256], ["Ge", 0.125, 0.125, 0.2853], ["Ge", 0.375, 0.375, 0.2853], ["Ge", 0.125, 0.625, 0.2853], ["Ge", 0.375, 0.875, 0.2853], ["Ge", 0.625, 0.125, 0.2853], ["Ge", 0.875, 0.375, 0.2853], ["Ge", 0.625, 0.625, 0.2853], ["Ge", 0.875, 0.875, 0.2853], ["Ge", 0.0, 0.0, 0.2445], ["Ge", 0.25, 0.25, 0.2445], ["Ge", 0.0, 0.5, 0.2445], ["Ge", 0.25, 0.75, 0.2445], ["Ge", 0.5, 0.0, 0.2445], ["Ge", 0.75, 0.25, 0.2445], ["Ge", 0.5, 0.5, 0.2445], ["Ge", 0.75, 0.75, 0.2445], ["Ge", 0.125, 0.375, 0.2038], ["Ge", 0.375, 0.125, 0.2038], ["Ge", 0.125, 0.875, 0.2038], ["Ge", 0.375, 0.625, 0.2038], ["Ge", 0.625, 0.375, 0.2038], ["Ge", 0.875, 0.125, 0.2038], ["Ge", 0.625, 0.875, 0.2038], ["Ge", 0.875, 0.625, 0.2038], ["Ge", 0.0, 0.25, 0.163], ["Ge", 0.25, 0.0, 0.163], ["Ge", 0.0, 0.75, 0.163], ["Ge", 0.25, 0.5, 0.163], ["Ge", 0.5, 0.25, 0.163], ["Ge", 0.75, 0.0, 0.163], ["Ge", 0.5, 0.75, 0.163], ["Ge", 0.75, 0.5, 0.163], ["Ge", 0.125, 0.125, 0.1223], ["Ge", 0.375, 0.375, 0.1223], ["Ge", 0.125, 0.625, 0.1223], ["Ge", 0.375, 0.875, 0.1223], ["Ge", 0.625, 0.125, 0.1223], ["Ge", 0.875, 0.375, 0.1223], ["Ge", 0.625, 0.625, 0.1223], ["Ge", 0.875, 0.875, 0.1223], ["Ge", 0.0025, 0.0009, 0.0817], ["Ge", 0.2451, 0.25, 0.0814], ["Ge", 0.0014, 0.4977, 0.0798], ["Ge", 0.247, 0.751, 0.0811], ["Ge", 0.5031, 0.9976, 0.0812], ["Ge", 0.7441, 0.2535, 0.0819], ["Ge", 0.5026, 0.5023, 0.0813], ["Ge", 0.7465, 0.7496, 0.0801], ["Ge", 0.1197, 0.3662, 0.0369], ["Ge", 0.3766, 0.1266, 0.0434], ["Ge", 0.1253, 0.8774, 0.0387], ["Ge", 0.3731, 0.6238, 0.0416], ["Ge", 0.6249, 0.3803, 0.0385], ["Ge", 0.8684, 0.1241, 0.0445], ["Ge", 0.6202, 0.871, 0.0368], ["Ge", 0.8738, 0.625, 0.0399], ["Ge", 0.9647, 0.2559, 0.0001], ["Ge", 0.2794, 0.9831, 0.0024], ["Ge", 0.9761, 0.7713, 0.0014], ["Ge", 0.27, 0.4797, 0.0022], ["Ge", 0.4744, 0.2719, 0.0033], ["Ge", 0.769, 0.9856, 0.0021], ["Ge", 0.4746, 0.7572, 0.9972], ["Ge", 0.7719, 0.4839, 0.9974], ["O", 0.0235, 0.4336, 0.7205], ["O", 0.8623, 0.9416, 0.6419], ["O", 0.7036, 0.699, 0.7953], ["O", 0.5567, 0.6368, 0.8581], ["Ta", 0.9717, 0.2685, 0.7063], ["Nb", 0.7409, 0.4233, 0.9061], ["Nb", 0.4024, 0.7997, 0.7599], ["Ta", 0.7189, 0.0316, 0.4798], ["O", 0.2633, 0.0453, 0.8782], ["O", 0.3686, 0.8744, 0.423], ["O", 0.3244, 0.8828, 0.5793], ["Ta", 0.6091, 0.8237, 0.5309], ["O", 0.7118, 0.9869, 0.7096], ["O", 0.7403, 0.1256, 0.4358], ["O", 0.805, 0.7813, 0.7081], ["O", 0.4514, 0.8977, 0.5123], ["Ta", 0.9887, 0.4686, 0.8609], ["Nb", 0.7133, 0.689, 0.7386], ["O", 0.588, 0.0771, 0.6142], ["O", 0.6335, 0.4188, 0.8642], ["O", 0.9393, 0.9443, 0.9147], ["O", 0.6163, 0.2931, 0.5593], ["O", 0.5127, 0.1221, 0.6932], ["O", 0.8099, 0.3282, 0.7163], ["O", 0.4631, 0.4723, 0.9095], ["Ta", 0.124, 0.6385, 0.4784], ["O", 0.0571, 0.5973, 0.8863], ["O", 0.8979, 0.3724, 0.8943], ["O", 0.5741, 0.7965, 0.7323], ["O", 0.5619, 0.3682, 0.6863], ["Nb", 0.1752, 0.1943, 0.8647], ["O", 0.6851, 0.9834, 0.539], ["O", 0.9111, 0.1141, 0.6958], ["O", 0.7, 0.2904, 0.929], ["O", 0.5497, 0.8468, 0.5816], ["O", 0.1855, 0.5237, 0.7782], ["O", 0.1981, 0.5068, 0.4987], ["O", 0.2369, 0.7345, 0.5135], ["O", 0.1844, 0.0664, 0.6995], ["O", 0.4336, 0.2404, 0.4895], ["O", 0.5683, 0.2814, 0.7509], ["O", 0.4895, 0.9022, 0.6566], ["Nb", 0.6797, 0.567, 0.8274], ["O", 0.4306, 0.6254, 0.77], ["O", 0.3771, 0.8719, 0.9806], ["O", 0.8634, 0.8825, 0.4226], ["O", 0.34, 0.183, 0.7465], ["Ta", 0.1989, 0.1412, 0.6538], ["O", 0.881, 0.3794, 0.9843], ["O", 0.4915, 0.0117, 0.9189], ["O", 0.7321, 0.528, 0.9493], ["O", 0.8747, 0.0275, 0.4956], ["O", 0.6902, 0.4724, 0.5093], ["O", 0.2498, 0.2973, 0.5407], ["O", 0.9703, 0.4755, 0.8072], ["O", 0.7485, 0.0991, 0.8888], ["Nb", 0.2954, 0.3642, 0.4995], ["O", 0.8635, 0.3734, 0.4292], ["O", 0.0602, 0.2154, 0.7483], ["O", 0.9314, 0.9231, 0.5608], ["O", 0.522, 0.0411, 0.4529], ["O", 0.3158, 0.2578, 0.6696], ["Ta", 0.0096, 0.5433, 0.759], ["O", 0.5296, 0.1919, 0.9647], ["O", 0.0174, 0.5497, 0.4487], ["O", 0.8667, 0.8726, 0.9876], ["O", 0.3702, 0.3734, 0.9837], ["Nb", 0.6644, 0.3939, 0.731], ["Nb", 0.4521, 0.6603, 0.9007], ["O", 0.2895, 0.0331, 0.4949], ["Nb", 0.4472, 0.3577, 0.8739], ["O", 0.4016, 0.4161, 0.8242], ["O", 0.3026, 0.2835, 0.8873], ["O", 0.3227, 0.0598, 0.6276], ["Nb", 0.6105, 0.1273, 0.9209], ["O", 0.4697, 0.0797, 0.5563], ["O", 0.666, 0.8778, 0.4762], ["Ta", 0.4542, 0.9695, 0.6068], ["O", 0.0052, 0.7489, 0.4978], ["O", 0.4514, 0.4389, 0.5104], ["O", 0.131, 0.9489, 0.5317], ["O", 0.3687, 0.4079, 0.7347], ["O", 0.2627, 0.7878, 0.7293], ["O", 0.8147, 0.5515, 0.859], ["O", 0.7666, 0.6741, 0.4483], ["O", 0.028, 0.7082, 0.9584], ["Ta", 0.656, 0.6149, 0.4847], ["Nb", 0.2882, 0.8778, 0.5281], ["O", 0.4203, 0.8177, 0.8936], ["O", 0.5592, 0.5608, 0.4426], ["Ta", 0.5843, 0.3405, 0.5046], ["Nb", 0.9994, 0.9137, 0.5043], ["Ta", 0.5488, 0.9616, 0.7034], ["O", 0.6658, 0.4648, 0.786], ["O", 0.2172, 0.2742, 0.4578], ["Nb", 0.898, 0.0875, 0.9159], ["O", 0.7304, 0.7136, 0.5274], ["Nb", 0.3432, 0.4916, 0.778], ["Nb", 0.9271, 0.0214, 0.6018], ["O", 0.6368, 0.1601, 0.5071], ["O", 0.2102, 0.8227, 0.9219], ["O", 0.8136, 0.1367, 0.5856], ["O", 0.4349, 0.961, 0.7418], ["O", 0.5024, 0.6822, 0.9532], ["O", 0.0523, 0.7055, 0.7537], ["O", 0.3742, 0.4036, 0.4249], ["Ta", 0.1556, 0.6676, 0.9252], ["O", 0.2186, 0.5626, 0.962], ["O", 0.5252, 0.6944, 0.5051], ["O", 0.1944, 0.1759, 0.8126], ["Ta", 0.1033, 0.8488, 0.7338], ["Nb", 0.6523, 0.1343, 0.5681], ["O", 0.1065, 0.3585, 0.8594], ["O", 0.3733, 0.8324, 0.8067], ["Nb", 0.4423, 0.2688, 0.7055], ["Ta", 0.3297, 0.9509, 0.9153], ["O", 0.2951, 0.6241, 0.8928], ["Nb", 0.8759, 0.9474, 0.7005], ["O", 0.2065, 0.6973, 0.4375], ["O", 0.257, 0.0418, 0.9562], ["O", 0.0725, 0.2653, 0.6646], ["O", 0.0567, 0.9624, 0.455], ["O", 0.1766, 0.9664, 0.7688], ["O", 0.7427, 0.0572, 0.9576], ["O", 0.8537, 0.5829, 0.7496], ["Nb", 0.4385, 0.0789, 0.5006], ["O", 0.9534, 0.9354, 0.7476], ["O", 0.5314, 0.2171, 0.8815], ["O", 0.6386, 0.324, 0.4535], ["O", 0.0297, 0.1441, 0.8813], ["O", 0.9763, 0.1672, 0.9591], ["O", 0.0751, 0.0791, 0.618], ["Nb", 0.1983, 0.1241, 0.7592], ["O", 0.6453, 0.5614, 0.7145], ["O", 0.0377, 0.8652, 0.686]]}, "definitions": "The barrier for holes is the channel's valence edge less the insulator's, and that for electrons is the insulator's conduction edge less the channel's. By our own rule, the glass's valence edge passes over one filled level for every 20 anions, which in oxides usually puts it 0.2 to 0.7 eV under the highest, and with nitrogen can put it further. Its conduction edge passes over up to as many empty levels that are spread over fewer than ten atoms.", "run_times": ["r²SCAN and HSE06 on the channel's crystal in our DFT code (8 atoms): 44 s on 16 vCPUs (Intel Xeon).", "melt, quench and vibrations of the glass with PET-MAD, 6 runs (98 atoms): 1,903 to 2,252 s each on 4 vCPUs (AMD EPYC).", "r²SCAN relaxation of the glass in our DFT code, 6 runs (98 atoms): 242 to 1,054 s each on 16 vCPUs (AMD EPYC, Intel Xeon).", "levels of the glass in our DFT code, once with HSE06 and twice with dielectric-dependent PBE0, 6 runs (98 atoms): 221 to 472 s each on 16 vCPUs (AMD EPYC, Intel Xeon).", "melt and quench of the insulator on the channel with PET-MAD, 10 runs (223 atoms): 529 to 1,405 s each on 16 vCPUs (AMD EPYC, Intel Xeon).", "r²SCAN relaxation of the stack in our DFT code, 10 runs (223 atoms): 254 to 591 s each on 16 vCPUs (AMD EPYC, Intel Xeon)."]}